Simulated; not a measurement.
{"formula": "Ti3Ir", "space_group": "Pm-3n", "property": "surface energy and work function", "of": {"face": "(1 0 0)", "terminations": ["Ti2Ir, with Ti at 1.25 Å beneath it as cut", "Ti, with Ti2Ir at 1.25 Å beneath it as cut"]}, "method": {"name": "r²SCAN on a slab", "program": "dft", "known_error": "In our r²SCAN tests on four faces of Fe and Ni, work functions were 0.25 to 1.0 eV too low, and Fe's mean surface energy matched measurement; other magnets' are untested."}, "notes": ["The slab was started in the crystal's magnetic order, and no other was tried at the face.", "The surface stress is rough: in our test on one face of a metal, it went from 0.8 to 1.9 N/m with the mesh and the thickness.", "The moments are sizes, for each element's outermost atoms, however deep those lie. Each is within a sphere whose radius is about 0.4 of its atom's shortest bond, so a change in that bond at the face changes the value by that alone.", "The cut breaks 35.9 Ti–Ti (2.50 to 3.06 Å) and 24.0 Ti–Ir (2.80 Å) bonds per nm², for the two new faces together.", "The slab's two sides differ, so its energy and stress are their means, and any pair of numbers is in the order of the terminations.", "The slab is bare and stoichiometric. A learned potential (PET-OMat) chose its cut and starting positions, from which r²SCAN relaxed it, with its middle held. A reconstruction may have been missed, and no other thickness was tried.", "The values leave out spin–orbit coupling."], "caution": "The crystal's structure or ground state is in some doubt; see the notes after the results.", "values": {"mean_surface_energy_J_per_m2": 2.28, "work_function_eV": [4.26, 3.47], "mean_tensile_surface_stress_averaged_over_directions_N_per_m": 1.6, "outer_atoms_move_out_from_slab_middle_A": [{"Ti": -0.16, "Ir": -0.2}, {"Ti": 0.0}], "moment_within_spheres_of_topmost_atoms_μB": [{"Ti": 0.25}, {"Ti": 0.94}], "their_moment_within_spheres_in_the_crystal_μB": [{"Ti": 0.3}, {"Ti": 0.3}]}, "structure": {"cell": {"a": 5.004}, "sites": [["Ti", "6c", 0.25, 0, 0.5], ["Ir", "2a", 0, 0, 0]], "relaxed_in": "r²SCAN", "starting_structure": "a measured one from the Crystallography Open Database", "slab": {"atoms": 24, "thickness_A": 15.0, "surface_cell": {"a": 5.0, "b": 5.0, "gamma": 90.0}}}, "ground_state": {"method": "r²SCAN", "program": "dft", "energy_above_hull_meV_per_atom": 0, "magnetic_order": "ferrimagnetic", "kind_of_order_is_decided_in_this_method": false}, "notes_on_the_results": {"notes": ["Another cut of this face gives 2.24 J/m².", "The remaining notes are on the crystal's structure and ground state.", "The magnetic order is undecided, since the lowest states are too close to rank with confidence. DFT often gives a metal weak moments that the real one lacks, so this one's may not be real."]}, "run_times": {"this_property": ["The learned potential PET-OMat, first guess at the structure, which DFT may not use (8 atoms): 7 s on 4 vCPUs (Intel Xeon).", "The learned potential PET-OMat, screening and relaxations of candidate slabs, 4 runs (at most 96 atoms): from 44 s (1 face) to 90 s (8 faces) on 16 vCPUs, summing to 3.8 min.", "r²SCAN relaxation in a fixed cell, 4 runs (spin-polarised, cell with vacuum): from 4.4 min (24 atoms, 48 k-points, 5 steps) to 46 min (48 atoms, 32 k-points, 6 steps) on 16 vCPUs, summing to 1.8 h.", "r²SCAN relaxation in a fixed cell (32 atoms, 36 k-points, spin-polarised, cell with vacuum, 6 steps): 2.2 h on 32 vCPUs (Intel Xeon).", "r²SCAN single point, 10 runs (spin-polarised): from 46 s (8 atoms, 1,573 k-points) to 19 min (32 atoms, 64 k-points, cell with vacuum) on 16 vCPUs, summing to 50 min.", "r²SCAN relaxation in a fixed cell, with its SCF unconverged, 3 runs (spin-polarised, cell with vacuum): from 35 min (32 atoms, 36 k-points) to 1.8 h (64 atoms, 18 k-points) on 16 vCPUs (Intel Xeon), summing to 3.2 h.", "r²SCAN relaxation in a fixed cell, out of memory (64 atoms, 18 k-points, spin-polarised, cell with vacuum): 2 s on 32 vCPUs (AMD EPYC).", "Together these used 163 vCPU-hours.", "These runs were for 6 cuts of its faces together."]}}